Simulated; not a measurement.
{"formula": "CaMo2O4", "space_group": "Pmmn", "property": "magnetic ground state among collinear orders", "method": {"name": "r²SCAN+U (U = 2.7 eV on Mo)", "program": "dft", "known_error": "On oxides and halides with a U in our tests, it told rightly whether a magnet has a net moment or is an antiferromagnet in 158 of 184, missed measured ordered moments by 0.3 μB on average, and gave an order to 10 of 11 that really have none. Its competing phases and elements may have used one too. Put on one zero, their energies agreed within 0.13 meV per atom in nine of ten, but about one magnetic run in fifty ended in another state."}, "notes": ["The moments are spins alone, and a site's is that within a sphere whose radius is about 0.4 of its atom's shortest bond. That holds only a third to three quarters of a 4d or 5d ion's spin.", "A label such as Mo1 counts that element's sites, in the structure's order.", "The gap in r²SCAN+U may be too narrow, but a U on Mo or W can also open a gap in a crystal that is really a metal."], "caution": "Some of these results are doubtful; see the notes after them.", "values": {"magnetic_order": "antiferromagnetic", "kind_of_order_is_decided_in_this_method": true, "net_moment_μB_per_formula_unit": 0.0, "site_moments_μB": {"Mo1": [1.67, -1.67], "Mo2": [1.65, -1.65], "O1": [0.03, -0.03]}, "list_of_orders": [{"order": "spins opposed in all of the Mo1–Mo2 pairs at 2.97 Å, none of the Mo1–Mo1 pairs at 3.13 Å, none of the Mo2–Mo2 pairs at 3.15 Å and all at 5.44 Å", "energy_meV_per_magnetic_atom": -162}, {"order": "spins opposed in all of the Mo1–Mo2 pairs at 2.97 Å, none of the Mo1–Mo1 pairs at 3.13 Å, none of the Mo2–Mo2 pairs at 3.15 Å and none at 5.44 Å with other moments on Mo", "energy_meV_per_magnetic_atom": -161}, {"order": "spins opposed in all of the Mo1–Mo2 pairs at 2.97 Å, none of the Mo1–Mo1 pairs at 3.13 Å, all of the Mo2–Mo2 pairs at 3.15 Å and all at 5.44 Å", "energy_meV_per_magnetic_atom": -160}, {"order": "the ground state's order (spins opposed in half of the Mo1–Mo2 pairs at 2.97 Å, all of the Mo1–Mo1 pairs at 3.13 Å, all of the Mo2–Mo2 pairs at 3.15 Å and all at 5.44 Å)", "energy_meV_per_magnetic_atom": -88}, {"order": "spins opposed in all of the Mo1–Mo2 pairs at 2.97 Å, none of the Mo1–Mo1 pairs at 3.13 Å, none of the Mo2–Mo2 pairs at 3.15 Å and none at 5.44 Å", "energy_meV_per_magnetic_atom": 0}]}, "structure": {"origin_choice": 2, "cell": {"a": 6.117, "b": 11.341, "c": 5.422}, "sites": [["Ca", "2a", 0.25, 0.25, 0.1504], ["Ca", "2b", 0.25, 0.75, 0.4701], ["Mo", "4c", 0, 0, 0], ["Mo", "4e", 0.25, 0.0117, 0.5161], ["O", "4e", 0.25, 0.1083, 0.8502], ["O", "4e", 0.25, 0.593, 0.1949], ["O", "8g", 0.0035, 0.6078, 0.6686]], "relaxed_in": "r²SCAN+U (U = 2.7 eV on Mo)", "starting_structure": "a calculated one from the Materials Project"}, "ground_state": {"method": "r²SCAN+U", "program": "dft", "energy_above_hull_meV_per_atom": 60}, "notes_on_the_results": {"notes": ["By their coarse meshes of k-points, the list's energies can be several meV off.", "The crystal lies 60 meV per atom above another structure of this formula, one from the Materials Project in space group Pnma.", "Spins are opposed in half of the Mo1–Mo2 pairs at 3.04 Å and in all of the Mo1–Mo1 pairs at 3.06 Å. The spins form (110) layers 1.4 Å apart, two up and two down.", "This is the lowest state found from 43 collinear starts. The list's distances and energies, per Mo, are from rougher runs with fewer k-points, on the structure relaxed from parallel spins. With the two compared states relaxed and with the full k-points, this state lies 187 meV per Mo below the state that parallel spins led to. The order that is lowest in the list ends 9.8 meV per Mo above this one. Some spins of a parallel start turned over by themselves, so there is no relaxed parallel state to compare with. The list leaves out further states, from −159 up.", "In its magnetic order, a distortion shifts atoms by up to 0.09 Å, which is averaged out in the structure that is given.", "A run that starts from free atoms' orbitals, with high parallel spins, ends instead in a metal. That lies 9 meV per atom above the lowest state that a search of the orbitals finds, with both on a starting guess that a learned potential had relaxed and DFT hadn't.", "A U works against bonds between atoms of Mo or W, and favours moments in their place: in our tests with r²SCAN, it removed the pairs of MoO₂'s measured structure, and took the real La₂Mo₂O₇ from 9 to 67 meV per atom above the hull. Here such atoms have moments and lie near enough to bond, so those moments, the structure and any gap may be false, and the crystal may seem more stable than it is."]}}